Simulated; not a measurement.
{"formula": "Sc2Pd9Pt", "space_group": "P4/mmm", "property": "plasma frequency and Fermi velocity", "method": {"name": "r²SCAN", "program": "The DFT code and BoltzTraP2 26.3.1", "known_error": "In our tests on 28 metals, its plasma frequencies missed the measured ones by 13% in the median and were mostly too high, most of all in the magnets Fe and FeSn, at 1.7 and 2.6 times the measured."}, "notes": ["BoltzTraP2 interpolated the bands from 1800 irreducible k-points. The sums over the Fermi surface are at 300 K, without spin–orbit coupling. The plasma frequency is Drude's, unscreened. All electrons are taken to have one mean free path λ, which isn't calculated. Correlations that make electrons heavier are left out."], "values": {"plasma_frequency_eV": 3.7, "rms_fermi_velocity_1e5_m_per_s": 3.51, "resistivity_times_mean_free_path_1e-16_ohm_m2": 15.6, "lowest_plasma_frequency_eV": 2.4, "highest_plasma_frequency_eV": 4.2, "resistivity_times_mean_free_path_along_best_axis_1e-16_ohm_m2": 12.8, "resistivity_times_mean_free_path_along_worst_axis_1e-16_ohm_m2": 27.4}, "structure": {"cell": {"a": 3.936, "c": 11.968}, "sites": [["Sc", "2g", 0, 0, 0.3319], ["Pd", "1c", 0.5, 0.5, 0], ["Pd", "2e", 0, 0.5, 0.5], ["Pd", "2h", 0.5, 0.5, 0.3328], ["Pd", "4i", 0, 0.5, 0.1661], ["Pt", "1a", 0, 0, 0]], "relaxed_in": "r²SCAN", "starting_structure": "a calculated one from the Alexandria database"}, "ground_state": {"method": "r²SCAN", "program": "dft", "energy_above_hull_meV_per_atom": 42, "magnetic_order": "none"}, "notes_on_the_results": {"notes": ["The plasma frequency is 4.20 eV in the ab plane and 2.40 along c, with a root mean square of 3.70. On their own k-mesh, these sums have 0.66 states per eV and atom at the Fermi level.", "The resistivity times λ is 12.8 × 10⁻¹⁶ Ω m² in the ab plane and 27.4 along c, with a harmonic mean of 15.6."]}, "run_times": {"this_property": ["r²SCAN single point with band energies (12 atoms, 256 k-points, bands at 56 k-points): 33 s on 4 vCPUs (Intel Xeon).", "r²SCAN single point with band energies, 10 runs (12 atoms, 256 k-points): from 8 s (bands at 300 k-points) to 46 s (bands at 320 k-points) on 16 vCPUs, summing to 4.2 min.", "BoltzTraP2, band interpolation and Boltzmann transport, 5 runs (12 atoms, 12 bands): from 5 s (56 irreducible k-points) to 28 s (1,800 irreducible k-points) on 4 vCPUs (AMD EPYC), summing to 55 s.", "Together these used 74 vCPU-minutes."]}}